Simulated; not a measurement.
{"formula": "Ti2CoIr2AgAl2", "space_group": "P-4m2", "property": "plasma frequency and Fermi velocity", "method": {"name": "r²SCAN", "program": "The DFT code and BoltzTraP2 26.3.1", "known_error": "In our tests on 28 metals, its plasma frequencies missed the measured ones by 13% in the median and were mostly too high, most of all in the magnets Fe and FeSn, at 1.7 and 2.6 times the measured."}, "notes": ["BoltzTraP2 interpolated the bands from 100 irreducible k-points. The sums over the Fermi surface are at 300 K, without spin–orbit coupling. The plasma frequency is Drude's, unscreened. All electrons are taken to have one mean free path λ, which isn't calculated. Correlations that make electrons heavier are left out.", "These are the figures of the magnetic order that is given, and can change much with that order.", "The remaining notes are on the crystal's structure and ground state.", "r²SCAN puts the magnetic metals Cr, Fe and Co too low in energy beside many of their compounds, so one that has been made can seem unstable, most of all where that element is among its competing phases.", "r²SCAN can give a metal moments that are too large, or that the real one lacks, and can choose the wrong order."], "structure": {"cell": {"a": 4.305, "c": 6.201}, "sites": [["Ti", "2g", 0, 0.5, 0.237], ["Co", "1a", 0, 0, 0], ["Ir", "1b", 0.5, 0.5, 0], ["Ir", "1d", 0, 0, 0.5], ["Ag", "1c", 0.5, 0.5, 0.5], ["Al", "2g", 0, 0.5, 0.7592]], "relaxed_in": "r²SCAN", "starting_structure": "a calculated one from the Open Quantum Materials Database"}, "values": {"plasma_frequency_eV": 3.37, "rms_fermi_velocity_1e5_m_per_s": 3.33, "resistivity_times_mean_free_path_1e-16_ohm_m2": 14.9, "lowest_plasma_frequency_eV": 3.32, "highest_plasma_frequency_eV": 3.47, "resistivity_times_mean_free_path_along_best_axis_1e-16_ohm_m2": 13.9, "resistivity_times_mean_free_path_along_worst_axis_1e-16_ohm_m2": 15.5}, "ground_state": {"method": "r²SCAN", "program": "dft", "energy_above_hull_meV_per_atom": 100, "magnetic_order": "antiferromagnetic"}, "notes_on_the_results": {"notes": ["The plasma frequency is 3.32 eV in the ab plane and 3.47 along c, with a root mean square of 3.37. On their own k-mesh, these sums have 0.56 states per eV and atom at the Fermi level.", "The resistivity times λ is 15.5 × 10⁻¹⁶ Ω m² in the ab plane and 13.9 along c, with a harmonic mean of 14.9."]}, "run_times": {"this_property": ["r²SCAN single point with band energies, 3 runs (16 atoms, 384 k-points, spin-polarised): from 21 s (bands at 45 k-points) to 2.5 min (bands at 320 k-points) on 16 vCPUs, summing to 3.4 min.", "BoltzTraP2, band interpolation and Boltzmann transport, 2 runs (16 atoms, 14 bands): 5 s (45 irreducible k-points) and 6 s (100 irreducible k-points) on 4 vCPUs (AMD EPYC).", "Together these used 55 vCPU-minutes."]}}